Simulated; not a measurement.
{"formula": "AcHCl2", "space_group": "P2_1/m", "property": "refractive index and optical absorption", "method": {"name": "r²SCAN by independent particles, moved to HSE06's gap, without excitons, local fields, phonons or spin–orbit coupling", "program": "dft", "known_error": "In our tests on 54 crystals with direct gaps over 1.2 eV, it missed the refractive index measured below the gap by 3% on average, while Abbe numbers were about a quarter too high, and absorption near the edge was often only half the measured."}, "notes": ["The onsets rest on HSE06's gap, which is too narrow in such halides, and leave out excitons, which lower a real edge and so take back part of that error. In our tests on five, that gap lay from 1.5 eV under the measured edge of absorption to 0.3 above it.", "Coordinates of k are in the reciprocal axes of the conventional cell.", "The remaining notes are on the crystal's structure and ground state.", "The gap of a halide in r²SCAN is typically 25 to 35% too narrow, by our tests."], "structure": {"cell": {"a": 6.988, "b": 4.288, "c": 6.879, "beta": 109.13}, "sites": [["Ac", "2e", 0.1659, 0.25, 0.3471], ["H", "2e", 0.8725, 0.25, 0.472], ["Cl", "2e", 0.1284, 0.25, 0.8874], ["Cl", "2e", 0.5543, 0.25, 0.7144]], "relaxed_in": "r²SCAN", "starting_structure": "a calculated one from the Alexandria database"}, "values": {"refractive_index_at_long_wavelengths": 1.87, "electronic_permittivity": 3.52, "refractive_index_at_589_nm": 1.91, "refractive_index_at_589_nm_by_polarisation": {"at 53° from c": 1.89, "at 34° from a": 1.91, "along b": 1.93}, "birefringence_at_long_wavelengths": 0.043, "birefringence_at_589_nm": 0.048, "abbe_number": 35, "onset_of_direct_absorption_at_1_per_μm_eV": 5.63, "onset_above_band_gap_eV": 0.37, "onset_of_direct_absorption_at_10_per_μm_eV": 5.71, "direct_absorption_at_589_nm_per_μm": 0, "efficiency_of_an_ideal_solar_cell_0.5_μm_thick_by_direct_absorption_percent": 0.0}, "ground_state": {"method": "r²SCAN", "program": "dft", "energy_above_hull_meV_per_atom": 21, "magnetic_order": "none"}, "notes_on_the_results": {"notes": ["Every transition is moved up by 0.66 eV, which makes the least direct gap 5.28 eV, as in HSE06. That is also its band gap, to within 0.02 eV.", "The transition across r²SCAN's least direct gap, at the zone-boundary point k = (0, 0, 0.5), is forbidden or nearly so: its Kane energy 2|p|²/m is under 0.01 eV. The first transition at that point whose mean Kane energy is 1 eV or more lies 0.41 eV higher.", "Direct absorption that is under 1 per μm, but can still matter in a thick piece, begins at the least direct gap of 5.28 eV.", "Some polarisation reaches 1 per μm at 5.54 eV, and at 5.86 eV all of them do, a spread of 0.31 eV. The first polarisation lies at 11° from a and the last at 51° from a, 62° apart.", "Up to 12 eV, the mean ε₂, smoothed by 0.1 eV, has peaks of 2.8 at 6.3 eV and 7.0 at 8.9 eV."]}, "run_times": {"this_property": ["HSE06 single point with band energies (8 atoms, 45 k-points, bands at 9 k-points): 25 s on 16 vCPUs (Intel Xeon).", "r²SCAN single point with independent-particle optics, 2 runs (8 atoms, 96 k-points): 27 s (1 k-point for the optics, 45 empty bands) and 8.2 min (61 empty bands, k·p interpolation between the k-points) on 4 vCPUs (Intel Xeon).", "Together these used 41 vCPU-minutes."]}}